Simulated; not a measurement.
{"formula": "Yb2Ni12P7", "space_group": "P-6", "property": "a calculation that gave no result", "of": "relaxed structure and ground state", "method": {"name": "LAK", "program": "VASP 6.6.1", "in_general": "The crystal is relaxed with density functional theory in VASP, a plane-wave PAW code, using LAK, a meta-GGA functional, with spin. DFT starts from a learned potential's guess (PET-MAD or PET-OMat) where that lies near the starting structure, and from the starting structure too where the guess goes far. A few collinear magnetic orders are tried wherever a moment survives, and the relaxation keeps the starting symmetry unless such an order lowers it. All this is at 0 K, for perfectly ordered crystals, without zero-point energy, spin–orbit coupling, a Hubbard U or long-range dispersion forces. VASP gives the energies, forces and stresses, and our own optimiser moves the atoms and the cell, with the stress corrected for the finite cutoff."}, "notes": ["Its times may leave out other runs that it had begun."], "structure": {"relaxed_in": null, "starting_structure": "a calculated one from the Materials Project", "before_relaxation": {"space_group": "P-6", "cell": {"a": 9.016, "c": 3.658}, "sites": [["Yb", "1a", 0, 0, 0], ["Yb", "1d", "1/3", "2/3", 0.5], ["Ni", "3j", 0.1019, 0.394, 0], ["Ni", "3j", 0.3903, 0.2104, 0], ["Ni", "3k", 0.0469, 0.764, 0.5], ["Ni", "3k", 0.5464, 0.1195, 0.5], ["P", "1e", "2/3", "1/3", 0], ["P", "3j", 0.0746, 0.6274, 0], ["P", "3k", 0.2617, 0.0375, 0.5]]}}, "notes_on_the_results": {"notes": ["The electrons did not reach self-consistency."]}, "run_times": {"this_calculation": ["VASP, LAK single point, with its SCF unconverged, 2 runs (21 atoms, 20 k-points, spin-polarised, light settings): 4.0 to 4.1 h each on 4 vCPUs (AMD EPYC).", "VASP, check of an input that wasn't run, unfinished: 2 s on 4 vCPUs (AMD EPYC).", "Together these used 33 vCPU-hours."]}}